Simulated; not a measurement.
{"material": "amorphous SiO₂/largely crystalline HfO₂ with an oxide layer of 50% Li and 50% U", "family": "dipole layers between amorphous silica and largely crystalline hafnia", "design": {"dopant": "Li", "codopant": "U", "share": 50}, "added_cations_1e14_per_cm2": {"Li": 3.63, "U": 3.63}, "method": "Learned potentials made this structure. NEP89 quenched the two films, and PET-MAD relaxed them, and then, with every mass set to 25 u, melted the middle of the stack at 5000 K, held it at 3200 K for 4.5 ps, cooled it to 1400 K in 9 ps and then to 100 K, and relaxed it. r²SCAN at 500 eV (PAW, Γ point, dipole correction) then relaxed it for up to 12 steps, towards 0.12 eV/Å. Atoms tagged 0 stayed where the potentials put them, and those tagged 2 moved as one body. The undoped stacks' and crystalline oxides' values were calculated beforehand in the DFT code, with the same PAW files. A threshold shift is the vacuum step of a blank, which is the same stack with a layer of HfO₂, less this stack's.", "check_against_measurements": "This method missed its check: for six elements, differences between mean shifts were 0.32 V off, where 0.25 was allowed and predicting no change gives 0.44. That supports a large change's direction, and not its size. The other quantities are unchecked. No measured shift was compared for Li. No measured shift was compared for U.", "limits": "There is no silicon channel, gate metal or fixed charge, and the layer was put at the interface by hand. The potentials have no explicit long-range electrostatics. PET-MAD's energies favour large dipoles more than r²SCAN's do, so it probably exaggerates differences between layers. The slab's free faces can set its gap. The melt's height is fixed by an assumed volume for each oxide, which the added thickness mostly repeats.", "note": "This is one small glass. Its step scatters from glass to glass by 0.6 to 1.2 V, depending on the layer, so only the mean of many is a prediction. A state's shares are as the DFT code divides it among the atoms, and another division would give other shares.", "zero_of_the_shifts": "The blank only adds HfO₂ to HfO₂, which should shift nothing, yet its vacuum step lies 0.26 ± 0.05 V from that of the stack with no layer, for an unknown cause. So the zero of these shifts is unsure by about that much, and those from the blank were mostly more negative than the measured ones.", "threshold_shift_of_all_cells_V": {"mean": -0.603, "standard_error": 0.077, "cells": 122, "mean_from_the_stack_with_no_layer": -0.338}, "r2SCAN": {"vacuum_step_hafnia_less_silica_eV": -1.281, "slab_gap_eV": 1.477, "highest_filled_state_shares": {"O": 0.95, "Si": 0.0, "Hf": 0.05, "Li": 0.0, "U": 0.0}, "lowest_empty_state_shares": {"O": 0.11, "Si": 0.0, "Hf": 0.0, "Li": 0.0, "U": 0.89}, "threshold_shift_V": -0.07, "largest_force_left_eV_per_angstrom": 0.16, "dopants": {"Li": {"effective_coordination_number": 3.04, "oxygen_bond_angstrom": 1.955, "share_of_its_oxygens_on_Si": 0.23, "share_of_its_oxygens_on_Hf": 0.85}, "U": {"effective_coordination_number": 4.91, "oxygen_bond_angstrom": 2.041, "share_of_its_oxygens_on_Si": 0.24, "share_of_its_oxygens_on_Hf": 0.76}}, "Si_O_Si_bridges": 44, "oxygens_on_one_Si": 9, "O_O_bonds": 0}, "structure_from_the_learned_potentials": {"cell_angstrom": [10.5, 10.5, 29.0], "elements": "O O O O Si O O Si O Si O Si O O O O O Si Si O O Si Si Si O Si O O O Si O O O Si Si O O O Si O Si O O Si O Si O O Si O O O O O Si O O O O O O Si O Si Si O O O Si O O Si O O Hf O O O O O Hf O Hf Hf O O O Hf Hf O Hf Hf O O Hf Hf O O O O O O O O O Hf O O Hf Hf O O O O O O O Hf O O O Hf Hf Hf O Hf Hf O O O Hf O O O Hf O O O Hf O Hf O Hf O O O O O Li O O O U O Li O U Li Li O U O U O O O", "tags": "1110101011001110101010100111111101010000011100000000000110011100111100011122121222121121222221111111221212212122121121211121112222122112211121221111111111111111111111", "positions_angstrom": [[2.048, 5.817, 11.518], [8.125, 8.418, 9.765], [9.762, 2.701, 12.039], [5.884, 2.443, 5.62], [0.628, 2.004, 11.583], [0.564, 1.267, 5.535], [7.17, 1.934, 12.114], [8.22, 1.629, 8.42], [8.541, 5.997, 9.595], [3.312, 5.571, 10.586], [4.979, 0.571, 7.385], [3.121, 4.092, 7.802], [8.381, 10.332, 11.239], [0.061, 9.592, 9.518], [1.37, 7.384, 13.17], [8.508, 2.124, 5.38], [10.147, 8.416, 11.782], [9.2, 8.319, 5.997], [1.26, 8.531, 9.106], [8.0, 7.351, 5.391], [5.9, 0.691, 10.143], [5.835, 0.018, 8.638], [7.967, 5.105, 16.27], [1.862, 1.843, 8.897], [3.276, 1.653, 5.751], [4.147, 7.983, 9.13], [8.42, 2.195, 9.888], [3.041, 5.032, 9.092], [9.926, 5.866, 11.822], [0.691, 6.894, 11.638], [7.792, 4.332, 11.433], [0.891, 7.23, 9.979], [7.012, 6.582, 7.668], [8.396, 5.848, 11.24], [3.934, 6.487, 6.289], [2.833, 8.893, 9.473], [9.583, 1.3, 7.616], [5.411, 6.386, 5.595], [4.66, 1.943, 6.569], [0.157, 7.94, 5.348], [6.974, 6.236, 6.067], [0.771, 0.589, 12.371], [3.191, 2.039, 9.881], [8.303, 2.833, 11.372], [1.915, 0.639, 7.805], [9.534, 1.0, 6.013], [1.792, 3.168, 7.934], [2.84, 7.321, 5.43], [8.152, 7.243, 8.628], [7.395, 0.229, 8.232], [2.162, 9.77, 5.544], [4.149, 7.168, 7.731], [7.429, 4.682, 5.748], [3.195, 5.057, 6.514], [1.643, 8.293, 5.927], [4.237, 1.934, 12.385], [4.286, 6.887, 10.358], [9.048, 9.944, 5.746], [7.467, 2.858, 7.662], [7.29, 6.728, 11.978], [4.116, 4.276, 11.248], [6.877, 0.475, 11.452], [4.41, 3.12, 7.659], [1.981, 0.748, 6.16], [3.381, 2.816, 11.32], [0.656, 1.761, 9.966], [5.408, 8.989, 8.952], [1.893, 2.946, 11.949], [7.337, 3.072, 6.054], [9.196, 7.953, 7.6], [1.437, 8.235, 7.524], [9.346, 9.175, 10.575], [4.358, 5.936, 13.943], [2.482, 4.565, 15.111], [2.258, 0.463, 23.224], [0.506, 6.861, 23.649], [2.29, 3.257, 17.591], [2.262, 9.709, 21.64], [1.119, 6.423, 16.28], [5.759, 9.717, 21.637], [9.257, 0.464, 23.222], [5.759, 7.19, 21.838], [3.802, 1.938, 17.056], [5.758, 0.466, 23.221], [2.564, 6.051, 19.045], [4.776, 2.546, 15.174], [5.758, 1.94, 21.831], [9.809, 0.986, 16.325], [7.51, 8.303, 22.12], [7.509, 4.421, 23.594], [5.758, 5.716, 23.225], [0.51, 3.049, 22.122], [4.01, 4.42, 23.597], [4.011, 6.408, 16.461], [2.58, 6.603, 14.736], [2.206, 9.719, 19.492], [10.389, 10.022, 14.906], [7.752, 4.705, 17.896], [5.727, 8.565, 17.694], [3.024, 0.77, 15.35], [0.508, 4.419, 23.594], [9.259, 7.185, 21.828], [7.485, 8.287, 19.989], [7.512, 6.863, 23.647], [3.914, 8.643, 19.941], [7.509, 3.053, 22.12], [2.258, 7.182, 21.834], [2.37, 8.631, 15.166], [4.007, 8.301, 22.124], [9.247, 3.75, 19.149], [7.509, 9.671, 23.595], [0.507, 9.668, 23.591], [7.449, 3.296, 19.991], [2.259, 1.932, 21.833], [2.354, 8.387, 17.872], [9.386, 6.923, 18.607], [4.006, 6.862, 23.652], [5.78, 4.187, 19.232], [9.26, 1.935, 21.833], [6.075, 10.142, 12.583], [0.177, 10.294, 17.75], [2.171, 4.112, 19.426], [4.008, 3.052, 22.122], [6.627, 10.429, 16.874], [9.416, 4.643, 15.835], [0.871, 4.214, 16.267], [2.258, 5.712, 23.226], [5.758, 4.468, 21.639], [4.008, 1.612, 23.648], [4.01, 9.67, 23.598], [0.873, 6.956, 18.222], [7.507, 1.614, 23.646], [9.256, 9.712, 21.637], [2.906, 0.547, 18.188], [4.74, 4.664, 15.498], [9.259, 4.462, 21.636], [0.508, 1.61, 23.652], [5.641, 6.157, 19.017], [4.116, 7.346, 18.258], [0.362, 4.864, 18.267], [9.258, 5.715, 23.22], [0.505, 3.204, 20.078], [0.509, 8.298, 22.12], [2.261, 4.461, 21.641], [7.77, 6.772, 16.379], [9.37, 2.087, 18.146], [7.896, 1.034, 15.874], [0.432, 2.373, 15.629], [5.693, 10.257, 19.869], [4.906, 3.814, 17.456], [0.639, 8.399, 19.88], [8.237, 9.431, 17.639], [1.405, 9.68, 13.75], [5.448, 10.038, 15.27], [2.325, 9.879, 16.667], [7.64, 0.45, 19.662], [7.526, 7.474, 18.249], [5.811, 5.644, 12.547], [6.763, 8.332, 12.482], [4.019, 3.373, 19.939], [4.636, 0.746, 13.964], [3.193, 9.891, 12.969], [9.429, 0.058, 19.464], [0.627, 0.548, 20.124], [5.486, 1.131, 17.866], [6.715, 4.7, 15.351]]}, "structure_after_r2SCAN": {"cell_angstrom": [10.5, 10.5, 29.0], "elements": "O O O O Si O O Si O Si O Si O O O O O Si Si O O Si Si Si O Si O O O Si O O O Si Si O O O Si O Si O O Si O Si O O Si O O O O O Si O O O O O O Si O Si Si O O O Si O O Si O O Hf O O O O O Hf O Hf Hf O O O Hf Hf O Hf Hf O O Hf Hf O O O O O O O O O Hf O O Hf Hf O O O O O O O Hf O O O Hf Hf Hf O Hf Hf O O O Hf O O O Hf O O O Hf O Hf O Hf O O O O O Li O O O U O Li O U Li Li O U O U O O O", "tags": "1110101011001110101010100111111101010000011100000000000110011100111100011122121222121121222221111111221212212122121121211121112222122112211121221111111111111111111111", "positions_angstrom": [[2.078, 5.69, 11.44], [8.099, 8.421, 9.753], [9.794, 2.659, 12.051], [5.884, 2.443, 5.62], [0.644, 1.942, 11.567], [0.564, 1.267, 5.535], [7.221, 1.863, 12.146], [8.22, 1.629, 8.42], [8.533, 5.994, 9.593], [3.41, 5.489, 10.583], [4.979, 0.571, 7.385], [3.121, 4.092, 7.802], [8.432, 10.295, 11.242], [0.09, 9.553, 9.515], [1.327, 7.257, 12.979], [8.508, 2.124, 5.38], [10.131, 8.307, 11.705], [9.2, 8.319, 5.997], [1.283, 8.496, 9.093], [8.0, 7.351, 5.391], [5.928, 0.665, 10.158], [5.835, 0.018, 8.638], [7.813, 4.706, 15.776], [1.862, 1.843, 8.897], [3.276, 1.653, 5.751], [4.166, 7.95, 9.143], [8.43, 2.158, 9.9], [3.091, 5.019, 9.086], [9.977, 5.702, 11.721], [0.702, 6.741, 11.488], [7.792, 4.271, 11.424], [0.899, 7.143, 9.883], [7.012, 6.582, 7.668], [8.425, 5.769, 11.222], [3.934, 6.487, 6.289], [2.836, 8.838, 9.513], [9.583, 1.3, 7.616], [5.411, 6.386, 5.595], [4.66, 1.943, 6.569], [0.157, 7.94, 5.348], [6.974, 6.236, 6.067], [0.749, 0.481, 12.266], [3.202, 1.966, 9.847], [8.327, 2.779, 11.389], [1.915, 0.639, 7.805], [9.534, 1.0, 6.013], [1.792, 3.168, 7.934], [2.84, 7.321, 5.43], [8.152, 7.243, 8.628], [7.395, 0.229, 8.232], [2.162, 9.77, 5.544], [4.149, 7.168, 7.731], [7.429, 4.682, 5.748], [3.195, 5.057, 6.514], [1.643, 8.293, 5.927], [4.314, 1.744, 12.254], [4.331, 6.84, 10.358], [9.048, 9.944, 5.746], [7.467, 2.858, 7.662], [7.431, 6.673, 12.068], [4.158, 4.152, 11.214], [6.924, 0.43, 11.439], [4.41, 3.12, 7.659], [1.981, 0.748, 6.16], [3.419, 2.705, 11.289], [0.649, 1.777, 9.95], [5.398, 8.99, 8.954], [1.951, 2.81, 11.978], [7.337, 3.072, 6.054], [9.196, 7.953, 7.6], [1.437, 8.235, 7.524], [9.354, 9.139, 10.533], [4.298, 5.706, 13.689], [2.396, 4.225, 14.729], [2.022, 0.029, 22.797], [0.27, 6.428, 23.222], [2.095, 2.838, 17.17], [2.025, 9.276, 21.213], [0.958, 6.045, 15.878], [5.523, 9.283, 21.21], [9.021, 0.03, 22.795], [5.522, 6.756, 21.41], [3.621, 1.567, 16.776], [5.522, 0.033, 22.794], [2.335, 5.63, 18.649], [4.624, 2.183, 14.938], [5.522, 1.506, 21.404], [9.626, 0.597, 15.974], [7.273, 7.87, 21.693], [7.273, 3.988, 23.167], [5.522, 5.283, 22.798], [0.274, 2.616, 21.695], [3.773, 3.987, 23.17], [3.833, 6.029, 16.157], [2.518, 6.313, 14.439], [1.986, 9.299, 19.101], [10.323, 9.644, 14.643], [7.605, 4.229, 17.373], [5.598, 8.141, 17.394], [2.79, 0.473, 14.966], [0.272, 3.986, 23.167], [9.023, 6.751, 21.401], [7.38, 7.812, 19.58], [7.275, 6.43, 23.22], [3.635, 8.165, 19.575], [7.273, 2.62, 21.693], [2.022, 6.749, 21.407], [2.348, 8.345, 14.889], [3.771, 7.868, 21.697], [9.037, 3.332, 18.718], [7.273, 9.238, 23.168], [0.271, 9.235, 23.164], [7.238, 2.859, 19.557], [2.022, 1.499, 21.406], [2.144, 7.964, 17.509], [9.184, 6.324, 18.293], [3.77, 6.428, 23.225], [5.546, 3.73, 18.858], [9.023, 1.502, 21.406], [6.17, 10.02, 12.563], [0.053, 9.879, 17.366], [1.938, 3.697, 19.006], [3.772, 2.619, 21.695], [6.478, 10.092, 16.921], [9.272, 4.31, 15.301], [0.712, 3.838, 15.797], [2.022, 5.279, 22.799], [5.522, 4.034, 21.212], [3.772, 1.179, 23.221], [3.774, 9.237, 23.17], [0.67, 6.515, 17.798], [7.271, 1.18, 23.219], [9.02, 9.279, 21.21], [2.724, 0.131, 17.831], [4.555, 4.308, 15.159], [9.023, 4.028, 21.209], [0.272, 1.177, 23.225], [5.467, 5.705, 18.639], [3.942, 6.942, 17.948], [0.188, 4.399, 17.782], [9.022, 5.282, 22.793], [0.28, 2.811, 19.656], [0.273, 7.865, 21.692], [2.025, 4.028, 21.214], [7.609, 6.363, 15.95], [9.212, 1.606, 17.83], [7.678, 0.56, 15.708], [0.188, 2.004, 15.24], [5.62, 10.712, 19.786], [4.67, 3.501, 17.085], [0.343, 8.027, 19.432], [8.179, 8.862, 17.283], [1.379, 9.44, 13.491], [5.218, 9.858, 15.276], [2.052, 9.494, 16.38], [7.383, -0.029, 18.984], [7.361, 6.97, 17.863], [6.122, 5.547, 12.859], [7.169, 8.342, 12.588], [3.779, 2.909, 19.518], [4.554, 0.436, 13.778], [3.188, 9.686, 12.681], [9.256, -0.499, 19.037], [0.379, 0.124, 19.775], [5.287, 0.93, 17.766], [6.554, 4.338, 14.832]]}, "run_times": ["melt and quench of 2 cells with the learned potential PET-MAD, 64 runs (166 atoms): 2,204 to 5,526 s each on 4 vCPUs (AMD EPYC, Intel Xeon).", "r²SCAN relaxation, 127 runs (166 atoms): 460 to 5,782 s each on 16 vCPUs (AMD EPYC, Intel Xeon).", "HSE06 single point, 4 runs (166 atoms): 668 to 1,312 s each on 16 vCPUs (AMD EPYC, Intel Xeon)."]}